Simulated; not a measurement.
{"formula": "CsCaTmCl6", "space_group": "P312", "property": "orbital make-up of the electronic states", "method": {"name": "r²SCAN+rVV10, with Löwdin's projections of the states", "program": "our DFT code", "known_error": "In our tests on 61 crystals, our DFT code and VASP agreed within 0.05 eV on a centre and 1 point on a share nine times in ten, but another choice of orbitals often changes a share by 10 to 60% of itself, and typically moves a centre by 0.1 eV, or by 0.3 for an early metal's d and 0.7 for a metal's p."}, "notes": ["Our DFT code projects the states on free atoms' orbitals, made orthogonal by Löwdin's method, and our own script averages over energy, so counts and shares are approximate.", "A shell's centre is the mean energy of the middle 80% of its filled states, over all its element's atoms, and its marks are the means around their 10% and 90% points. Its count includes its share of the bonds, so a formally empty shell has one too.", "Energies are from the valence-band top, and states are counted down to −17 eV. A shell may have gaps between its marks, so its centre is a mean and needn't be a level. Weight in a distant band can pull a mark far out, and the centre too.", "The shares of the highest filled and the lowest empty state are means over any states that are degenerate with them. Those within 0.3 eV can differ, since a flatter band nearby can outweigh that state.", "The rest of the states lies in shells that aren't named, such as most elements' outer s, or in no orbital, as between the atoms. Most metals' empty p shells aren't projected on, so their neighbours' counts and shares take in part of that weight.", "The empty d shell of Ca is projected on for the shares, and not for the counts.", "The empty d shell of Cs isn't projected on, so the other atoms' shares take in part of that weight.", "The d shells of Ca and Tm are wide enough to take in part of the neighbours' states, so their weight in the filled states can be too high.", "These states are calculated without spin–orbit coupling, which would split Cs 5p.", "The remaining notes are on the crystal's structure and ground state.", "Tm is calculated as trivalent, with its 4f electrons held in the core, so their moment and levels are left out. Its PAW file is pslibrary's, regenerated with an added f projector that was set by agreement with VASP.", "Tm's empty 4f level may really lie below the conduction band, and narrow the gap.", "The gap in r²SCAN+rVV10 is usually too narrow, unless a real 4f level lies inside it."], "structure": {"cell": {"a": 6.984, "c": 7.412}, "sites": [["Cs", "1a", 0, 0, 0], ["Ca", "1d", "1/3", "2/3", 0.5], ["Tm", "1f", "2/3", "1/3", 0.5], ["Cl", "6l", 0.3848, 0.0135, 0.704]], "relaxed_in": "r²SCAN+rVV10", "starting_structure": "a calculated one from the Alexandria database"}, "values": {"filled_shells": {"Cs 5p": {"electrons_per_atom": 6.0, "centre_eV": -5.37, "lower_mark_eV": -5.4, "upper_mark_eV": -5.1}, "Tm 5d": {"electrons_per_atom": 1.7, "centre_eV": null, "lower_mark_eV": null, "upper_mark_eV": -0.9}, "Cl 3p": {"electrons_per_atom": 5.6, "centre_eV": -0.81, "lower_mark_eV": -1.7, "upper_mark_eV": -0.1}}, "shares_within_0.3_eV_of_the_valence_band_top_percent": {"Cl 3p": 98, "Ca 3d": 1, "the rest": 1}, "shares_within_0.3_eV_of_the_conduction_band_bottom_percent": {"Tm 5d": 68, "Ca 3d": 11, "Cl 3p": 10, "the rest": 11}, "shares_of_the_highest_filled_state_percent": {"Cl 3p": 98, "Ca 3d": 1, "the rest": 2}, "shares_of_the_lowest_empty_state_percent": {"Tm 5d": 68, "Ca 3d": 12, "Cl 3p": 9, "the rest": 11}}, "ground_state": {"method": "r²SCAN+rVV10", "program": "our DFT code", "energy_above_hull_meV_per_atom": 30, "magnetic_order_without_4f_moments": "none"}, "notes_on_the_results": {"notes": ["Part of Tm 5d lies far down, among the s bands, which pull its lower mark down to −13.0 eV, and can pull its centre too, which comes out at −3.14 eV, so neither is given as a value.", "The highest energy at which Cs 5p holds most of the states is −5.30 eV, and the next band begins 3.05 eV above that."]}, "run_times": {"this_property": ["Our DFT code, r²SCAN+rVV10 single point with density of states, 2 runs (9 atoms, 4×4×4 k-mesh, 648-point k-mesh for the density of states): 19 to 29 s each on 16 vCPUs (Intel Xeon).", "Of these, the runs added for the analysis of the shells (methods run: r²SCAN+rVV10) used 5.1 vCPU-minutes.", "Of these, the runs added for the analysis of the band edges (methods run: r²SCAN+rVV10) used 7.7 vCPU-minutes.", "A calculation may also rest on runs that weren't added for it."]}}